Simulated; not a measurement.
{"material": "amorphous SiO₂/largely crystalline HfO₂ with an oxide layer of 50% Dy and 50% Hg", "family": "dipole layers between amorphous silica and largely crystalline hafnia", "design": {"dopant": "Hg", "codopant": "Dy", "share": 50}, "added_cations_1e14_per_cm2": {"Dy": 3.63, "Hg": 3.63}, "method": "Learned potentials made this structure. NEP89 quenched the two films, and PET-MAD relaxed them, and then, with every mass set to 25 u, melted the middle of the stack at 5000 K, held it at 3200 K for 4.5 ps, cooled it to 1400 K in 9 ps and then to 100 K, and relaxed it. r²SCAN in our DFT code at 500 eV (PAW, Γ point, dipole correction) then relaxed it for up to 12 steps, towards 0.12 eV/Å. Atoms tagged 0 stayed where the potentials put them, and those tagged 2 moved as one body. The undoped stacks' and crystalline oxides' values were calculated beforehand in our DFT code, with the same PAW files. A threshold shift is the vacuum step of a blank, which is the same stack with a layer of HfO₂, less this stack's. The learned potential is poor for open 4f shells, so it melted Y in place of Dy, and only the DFT relaxation tells the two apart. There Dy is trivalent, with its 4f electrons held in the core, so their levels are left out of the gap.", "check_against_measurements": "This method missed its check: for six elements, differences between mean shifts were 0.32 V off, where 0.25 was allowed and predicting no change gives 0.44. That supports a large change's direction, and not its size. The other quantities are unchecked. Measured with Dy alone, in other stacks: about −0.25 V from a 1 nm cap, of which an unknown share reached the interface (Van Elshocht et al., Journal of Vacuum Science and Technology B 27, 209, 2009). No measured shift was compared for Hg.", "limits": "There is no silicon channel, gate metal or fixed charge, and the layer was put at the interface by hand. The potentials have no explicit long-range electrostatics. PET-MAD's energies favour large dipoles more than r²SCAN's do, so it probably exaggerates differences between layers. The slab's free faces can set its gap. The melt's height is fixed by an assumed volume for each oxide, which the added thickness mostly repeats.", "note": "This is one small glass. Its step scatters from glass to glass by 0.6 to 1.2 V, depending on the layer, so only the mean of many is a prediction. A state's shares are as our DFT code divides it among the atoms, and another division would give other shares.", "caution": "Some of these results are doubtful; see the notes after them.", "zero_of_the_shifts": "The blank only adds HfO₂ to HfO₂, which should shift nothing, yet its vacuum step lies 0.26 ± 0.05 V from that of the stack with no layer, for an unknown cause. So the zero of these shifts is unsure by about that much, and those from the blank were mostly more negative than the measured ones.", "r2SCAN": {"vacuum_step_hafnia_less_silica_eV": -0.638, "slab_gap_eV": 1.277, "highest_filled_state_shares": {"O": 0.96, "Si": 0.0, "Hf": 0.04, "Hg": 0.0, "Dy": 0.0}, "lowest_empty_state_shares": {"O": 0.46, "Si": 0.01, "Hf": 0.04, "Hg": 0.47, "Dy": 0.01}, "threshold_shift_V": -0.11, "largest_force_left_eV_per_angstrom": 0.757, "dopants": {"Dy": {"effective_coordination_number": 5.07, "oxygen_bond_angstrom": 2.243, "share_of_its_oxygens_on_Si": 0.56, "share_of_its_oxygens_on_Hf": 0.39}, "Hg": {"effective_coordination_number": 3.09, "oxygen_bond_angstrom": 2.219, "share_of_its_oxygens_on_Si": 0.36, "share_of_its_oxygens_on_Hf": 0.64}}, "Si_O_Si_bridges": 42, "oxygens_on_one_Si": 12, "O_O_bonds": 0}, "structure_from_the_learned_potentials": {"cell_angstrom": [10.5, 10.5, 29.0], "elements": "O Si Si O Si Si O O O O O O O O Si Si O Si O O Si O Si O O O O O O O O O Si Si Si Si O Si O O O O O O O O O Si Si Si O O Si O Si Si Si O O Si O Si O O O O O O O O Si O O O O Hf O Hf Hf O O Hf O O Hf O O O O O O O O O Hf O O O O Hf Hf O Hf Hf Hf O O Hf O Hf O O Hf Hf Hf O Hf O Hf Hf O Hf O O O O O O O O O O O O Hf O O Hf O O Hf Hf O O Hg O O O Dy O O O Dy O Hg O Dy Hg O O Dy Hg", "tags": "001111010100100111101010100001111000001110011111100001000101111000001001212112212111211222221112121212211222212222211212111111122121111222211212111111111111111111", "positions_angstrom": [[3.792, 8.636, 7.685], [7.759, 6.128, 5.952], [9.812, 1.262, 9.549], [7.595, 7.148, 10.995], [0.154, 8.676, 9.052], [1.707, 2.249, 11.27], [2.529, 9.743, 5.755], [4.286, 5.166, 9.906], [0.84, 8.974, 7.559], [9.614, 7.429, 8.878], [9.82, 1.981, 8.087], [0.315, 0.647, 6.067], [1.123, 8.216, 10.271], [5.934, 2.507, 5.661], [5.158, 8.145, 8.426], [2.091, 9.347, 14.7], [9.026, 5.296, 12.441], [3.215, 0.927, 9.151], [2.579, 8.922, 13.216], [5.305, 6.587, 8.043], [0.457, 1.201, 13.758], [7.894, 6.068, 7.563], [5.094, 5.205, 11.327], [7.062, 10.428, 5.615], [6.34, 2.701, 10.039], [6.581, 5.103, 5.503], [7.075, 1.338, 7.813], [5.059, 8.904, 5.378], [7.426, 7.683, 5.542], [5.289, 8.35, 10.024], [6.382, 9.036, 12.445], [6.398, 0.358, 10.26], [8.061, 5.562, 11.223], [0.003, 4.905, 6.09], [1.467, 10.311, 6.84], [2.9, 5.617, 5.884], [6.392, 8.9, 7.683], [5.436, 4.038, 5.969], [4.25, 4.332, 12.339], [5.072, 6.793, 11.85], [8.618, 1.569, 10.598], [0.161, 3.307, 5.937], [8.515, 2.015, 5.764], [6.64, 4.806, 11.403], [0.687, 10.279, 14.542], [1.715, 3.694, 11.993], [2.993, 2.103, 10.287], [7.076, 1.649, 11.106], [6.06, 1.426, 9.045], [7.073, 1.446, 6.195], [10.377, 5.223, 7.689], [4.625, 1.343, 8.393], [3.629, 8.592, 6.049], [8.777, 5.064, 9.858], [6.535, 8.962, 6.044], [9.963, 1.967, 6.467], [4.356, 5.309, 8.308], [1.473, 1.165, 12.475], [9.2, 5.596, 5.369], [2.724, 4.681, 12.798], [3.24, 10.086, 9.995], [6.206, 7.889, 11.344], [9.956, 10.132, 9.434], [1.372, 5.433, 5.416], [4.016, 4.548, 5.297], [2.956, 5.472, 7.51], [5.168, 4.098, 7.584], [2.117, 0.875, 7.914], [0.77, 2.419, 14.729], [3.246, 7.139, 5.477], [9.157, 5.873, 8.542], [6.83, 1.756, 12.665], [4.234, 7.507, 23.703], [9.235, 6.616, 16.592], [0.736, 10.322, 23.658], [3.98, 0.248, 17.263], [4.317, 9.106, 20.125], [0.736, 3.702, 22.168], [4.236, 8.953, 22.18], [9.037, 4.697, 18.325], [5.988, 5.117, 21.686], [2.78, 5.268, 19.548], [6.446, 6.781, 17.918], [9.013, 9.538, 17.695], [4.235, 3.701, 22.17], [7.67, 4.458, 15.341], [4.036, 6.784, 19.425], [5.988, 10.367, 21.696], [0.735, 5.067, 23.643], [7.734, 10.321, 23.657], [7.738, 5.068, 23.643], [2.486, 5.116, 21.687], [7.711, 3.327, 20.04], [5.839, 9.376, 17.842], [1.77, 2.175, 18.821], [7.733, 2.263, 23.698], [2.348, 6.202, 12.281], [7.733, 7.508, 23.701], [7.982, 0.907, 19.171], [5.985, 6.363, 23.273], [5.903, 8.075, 19.368], [4.234, 2.261, 23.701], [0.736, 8.955, 22.183], [0.302, 5.417, 17.658], [7.47, 5.259, 17.212], [2.486, 2.587, 21.885], [9.486, 7.84, 21.891], [7.736, 8.954, 22.182], [9.484, 10.367, 21.701], [5.863, 2.856, 19.394], [5.985, 7.84, 21.89], [2.485, 10.368, 21.698], [9.485, 6.362, 23.273], [9.484, 1.12, 23.282], [2.485, 6.363, 23.273], [0.683, 9.053, 20.007], [9.098, 2.593, 18.657], [0.736, 2.264, 23.697], [7.264, 0.239, 17.315], [5.985, 1.116, 23.28], [0.039, 1.237, 19.258], [9.414, 9.955, 19.592], [9.392, 7.799, 13.777], [4.077, 3.629, 19.968], [2.883, 2.058, 17.035], [9.368, 1.26, 13.427], [6.132, 4.007, 17.866], [9.485, 2.588, 21.887], [4.24, 10.319, 23.655], [2.636, 0.293, 18.827], [4.237, 5.067, 23.643], [0.405, 3.098, 17.519], [8.212, 2.097, 16.925], [5.448, 1.294, 18.332], [2.567, 8.566, 19.277], [9.486, 5.116, 21.685], [5.984, 2.588, 21.886], [7.734, 3.702, 22.168], [2.486, 7.842, 21.89], [1.348, 6.67, 18.905], [1.93, 3.498, 15.904], [2.485, 1.118, 23.28], [7.718, 8.758, 20.053], [0.736, 7.508, 23.702], [4.776, 7.423, 16.244], [5.804, 0.865, 15.81], [3.295, 8.757, 17.494], [0.504, 2.053, 10.257], [9.788, 8.747, 15.833], [2.4, 4.647, 17.654], [3.237, 10.289, 15.357], [1.144, 3.791, 19.957], [7.506, 2.033, 14.754], [2.798, 4.399, 14.371], [8.364, 9.859, 12.998], [0.576, 5.05, 15.719], [9.332, 5.57, 14.553], [0.562, 7.183, 12.709], [8.065, 10.222, 15.375], [1.406, 8.169, 15.556], [3.031, 8.401, 11.221], [5.497, 9.404, 14.636]]}, "structure_after_r2SCAN": {"cell_angstrom": [10.5, 10.5, 29.0], "elements": "O Si Si O Si Si O O O O O O O O Si Si O Si O O Si O Si O O O O O O O O O Si Si Si Si O Si O O O O O O O O O Si Si Si O O Si O Si Si Si O O Si O Si O O O O O O O O Si O O O O Hf O Hf Hf O O Hf O O Hf O O O O O O O O O Hf O O O O Hf Hf O Hf Hf Hf O O Hf O Hf O O Hf Hf Hf O Hf O Hf Hf O Hf O O O O O O O O O O O O Hf O O Hf O O Hf Hf O O Hg O O O Dy O O O Dy O Hg O Dy Hg O O Dy Hg", "tags": "001111010100100111101010100001111000001110011111100001000101111000001001212112212111211222221112121212211222212222211212111111122121111222211212111111111111111111", "positions_angstrom": [[3.792, 8.636, 7.685], [7.759, 6.128, 5.952], [9.795, 1.241, 9.532], [7.546, 7.167, 11.045], [0.115, 8.68, 9.029], [1.735, 2.249, 11.249], [2.529, 9.743, 5.755], [4.228, 5.181, 9.906], [0.84, 8.974, 7.559], [9.588, 7.43, 8.871], [9.82, 1.981, 8.087], [0.315, 0.647, 6.067], [1.072, 8.24, 10.26], [5.934, 2.507, 5.661], [5.158, 8.145, 8.426], [2.138, 9.271, 14.596], [8.934, 5.278, 12.455], [3.213, 0.94, 9.144], [2.674, 8.938, 13.116], [5.305, 6.587, 8.043], [0.492, 1.167, 13.698], [7.894, 6.068, 7.563], [5.027, 5.203, 11.325], [7.062, 10.428, 5.615], [6.32, 2.696, 10.032], [6.581, 5.103, 5.503], [7.075, 1.338, 7.813], [5.059, 8.904, 5.378], [7.426, 7.683, 5.542], [5.256, 8.339, 10.027], [6.3, 9.02, 12.462], [6.414, 0.343, 10.238], [8.004, 5.565, 11.213], [0.003, 4.905, 6.09], [1.467, 10.311, 6.84], [2.9, 5.617, 5.884], [6.392, 8.9, 7.683], [5.436, 4.038, 5.969], [4.182, 4.344, 12.351], [5.014, 6.781, 11.866], [8.614, 1.607, 10.573], [0.161, 3.307, 5.937], [8.515, 2.015, 5.764], [6.576, 4.814, 11.358], [0.769, 10.27, 14.519], [1.658, 3.71, 11.937], [3.008, 2.148, 10.252], [7.077, 1.642, 11.07], [6.056, 1.422, 9.033], [7.073, 1.446, 6.195], [10.377, 5.223, 7.689], [4.625, 1.343, 8.393], [3.629, 8.592, 6.049], [8.756, 5.084, 9.865], [6.535, 8.962, 6.044], [9.963, 1.967, 6.467], [4.356, 5.309, 8.308], [1.609, 1.203, 12.506], [9.2, 5.596, 5.369], [2.645, 4.691, 12.775], [3.235, 10.115, 10.012], [6.133, 7.875, 11.357], [9.877, 10.112, 9.407], [1.372, 5.433, 5.416], [4.016, 4.548, 5.297], [2.956, 5.472, 7.51], [5.168, 4.098, 7.584], [2.117, 0.875, 7.914], [0.609, 2.406, 14.693], [3.246, 7.139, 5.477], [9.157, 5.873, 8.542], [6.81, 1.709, 12.634], [3.977, 7.473, 23.594], [9.13, 6.696, 16.577], [0.48, 10.288, 23.549], [3.78, 0.141, 17.255], [4.112, 9.105, 19.981], [0.479, 3.668, 22.059], [3.98, 8.919, 22.072], [8.824, 4.69, 18.225], [5.731, 5.083, 21.577], [2.571, 5.238, 19.507], [6.023, 6.767, 17.595], [8.795, 9.527, 17.597], [3.978, 3.667, 22.061], [7.564, 4.471, 15.301], [3.895, 6.71, 19.403], [5.731, 10.332, 21.587], [0.478, 5.033, 23.534], [7.477, 10.287, 23.548], [7.481, 5.034, 23.534], [2.229, 5.081, 21.578], [7.476, 3.31, 19.935], [5.574, 9.374, 17.576], [1.563, 2.107, 18.782], [7.476, 2.229, 23.59], [2.283, 6.209, 12.252], [7.476, 7.474, 23.592], [7.727, 0.922, 19.043], [5.728, 6.329, 23.164], [5.657, 8.12, 19.165], [3.977, 2.227, 23.592], [0.479, 8.921, 22.074], [0.096, 5.442, 17.609], [7.238, 5.234, 17.129], [2.23, 2.553, 21.777], [9.229, 7.806, 21.782], [7.479, 8.92, 22.073], [9.228, 10.333, 21.592], [5.643, 2.776, 19.316], [5.728, 7.806, 21.781], [2.228, 10.334, 21.59], [9.228, 6.328, 23.164], [9.227, 1.086, 23.173], [2.228, 6.329, 23.164], [0.379, 9.047, 19.919], [8.907, 2.61, 18.614], [0.479, 2.229, 23.588], [7.098, 0.249, 17.135], [5.728, 1.082, 23.171], [-0.179, 1.221, 19.183], [9.117, 9.965, 19.508], [9.338, 7.832, 13.754], [3.804, 3.531, 19.823], [2.679, 1.998, 17.006], [9.43, 1.159, 13.256], [5.944, 3.984, 17.821], [9.228, 2.554, 21.778], [3.983, 10.285, 23.546], [2.368, 0.182, 18.733], [3.98, 5.033, 23.534], [0.305, 3.134, 17.465], [8.118, 2.105, 16.851], [5.243, 1.27, 18.153], [2.25, 8.6, 19.347], [9.23, 5.081, 21.576], [5.727, 2.554, 21.778], [7.478, 3.668, 22.059], [2.229, 7.807, 21.782], [1.16, 6.676, 18.885], [1.77, 3.498, 15.88], [2.229, 1.084, 23.172], [7.437, 8.74, 19.899], [0.479, 7.474, 23.593], [3.762, 6.663, 16.944], [5.814, 1.074, 15.572], [2.922, 8.656, 17.49], [0.526, 1.922, 10.283], [9.754, 8.806, 15.797], [2.317, 4.842, 17.475], [3.333, 10.113, 15.321], [0.927, 3.818, 19.785], [7.709, 2.071, 14.658], [2.669, 4.42, 14.359], [8.438, 9.775, 12.899], [0.38, 5.012, 15.672], [9.186, 5.658, 14.548], [0.526, 7.17, 12.73], [8.079, 10.299, 15.269], [1.407, 8.061, 15.373], [3.0, 8.347, 11.116], [5.426, 10.275, 13.998]]}, "notes_on_the_results": {"known_limit": "Where our DFT code holds a lanthanide's 4f shell in the core, it uses pslibrary's PAW files with an added f projector. That projector was set by agreement with VASP, so a repeat in VASP isn't wholly independent. "}, "run_times": ["melt and quench of 2 cells with the learned potential PET-MAD, 64 runs (162 atoms): 2,277 to 5,205 s each on 4 vCPUs (AMD EPYC, Intel Xeon).", "r²SCAN relaxation in our DFT code, 122 runs (162 atoms): 187 to 1,549 s each on 16 vCPUs (AMD EPYC, Intel Xeon).", "HSE06 single point in our DFT code, 3 runs (162 atoms): 560 to 1,473 s each on 16 vCPUs (AMD EPYC, Intel Xeon)."]}